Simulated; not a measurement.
{"subject": "Segregation of Ta in place of Sc to the Σ3 (112)[1-10] symmetric tilt boundary of Al3Sc (L12)", "series": ["Guests in place of Sc at the Σ3 (112)[1-10] symmetric tilt boundary of Al3Sc (L12), in which the guest changes", "Ta in place of Sc at the grain boundaries of Al3Sc (L12), in which the boundary changes"], "method": "Plane-wave PAW r²SCAN, at a cutoff of 330 eV, with no spin–orbit coupling, zero-point energy or entropy. The periodic cell has 240 sites and one guest for every 1.64 nm² of the boundary, 13.6 Å from its images. Its size is fixed, and its second boundary, whose atoms are held, is 12.8 Å away. The learned potential PET-MAD proposed forms at the boundary from 45 starts. r²SCAN relaxed 6 of those forms, mostly the likeliest to be lowest. The perfect crystal, in a cell of 108 sites, was searched likewise. Throughout, the perfect crystal included, the guest replaces one Sc atom. It may prefer another sort of site, which isn't compared here. A guest beside a vacancy wasn't tried, and a large one may lie lower there. Relaxations ran to 0.015 eV/Å, looser than the program's default, on 2 k-points with a Gaussian smearing of 0.25 eV. Each energy is a single point on 15 k-points, at a smearing of 0.15 eV, with a search for lower electronic states, extrapolated to no smearing. In those the program solves a few k-points and interpolates to the rest, which isn't its default, and the search's trials take a coarser mesh. The other cells' meshes are about as dense. The other methods are such single points on r²SCAN's lowest structures, scaled to their own volume of Al3Sc: PBEsol (300 eV, lengths × 0.9961) and RPBE (300 eV, lengths × 1.0128). Neighbours are an element's atoms up to 1.25 times as far as its nearest. A segregation energy is a form's energy less that of the guest's lowest form in the perfect crystal, so a negative one means that the boundary binds it. Whether the guest would dissolve or precipitate isn't tested.", "known_errors": "In our tests on 6 cases in conducting compounds, twice the area moved the lowest segregation energy by 0.03 eV on average (3% of the mean size, and at most 0.05 eV), and the change in the work of separation by 0.02 eV on average (2% of the mean size, and at most 0.03 eV). Harder searches on other potentials found a form over 0.05 eV lower, in the bulk or at the boundary, in 1 of 20 random cases, and on the faces in 1 of 20. The wider cells were of NiAl, RuAl and TiN, the searches were in those, ZrN and TaN, and neither had a silicide or an antisite.", "lab_check": "Too few measurements could be compared to pass or fail our segregation energies in conducting compounds. Against the only one, a loosely measured free energy in NiAl, r²SCAN bound the guest too strongly, by 438% of the measured size.", "clean_boundary": {"method": "r²SCAN", "crystal": "L12", "sigma": 3, "disorientation_deg": 60.0, "energy_J_m2": 0.94, "excess_volume_A": 0.29, "roomiest_hole_radius_A": 2.17, "roomiest_hole_radius_in_the_bulk_A": 2.04, "repeat_in_coincidence_cells": 2, "found_by": "A search of 9,263 trials on interatomic potentials, ranked by the learned PET-MAD, varied the grains' slide, the boundary's number of atoms and its repeat, at the crystal's composition. r²SCAN relaxed the lowest candidates, and this is the lowest of those that ended soundly, or the simplest that ties with it. Another form lies within 3% of its energy."}, "in_the_perfect_crystal": [{"form": "in place of Sc", "r²SCAN": {"site_without_the_guest": {"neighbours": "12 Al at a mean 2.89 Å", "Voronoi_volume_A3": 17.1}, "guest_to_neighbours_A": {"Al": [2.86, 2.86, 2.86, 2.86, 2.86, 2.86, 2.86, 2.86, 2.86, 2.86, 2.86, 2.86]}, "guest_Voronoi_volume_A3": 16.6, "largest_move_of_the_host_A": 0.03, "guest_Bader_charge_e": -0.65}}], "at_the_boundary": [{"form": "in place of Sc, 2.0 Å from the plane (the tightest site)", "such_places_per_nm2": 2.44, "r²SCAN": {"site_without_the_guest": {"neighbours": "11 Al at a mean 2.84 Å", "Voronoi_volume_A3": 16.8}, "guest_to_neighbours_A": {"Al": [2.73, 2.73, 2.74, 2.74, 2.75, 2.79, 2.79, 2.84, 2.86, 2.86, 2.93]}, "guest_Voronoi_volume_A3": 16.1, "largest_move_of_the_host_A": 0.08, "guest_Bader_charge_e": -1.07, "segregation_energy_eV": -0.69}}, {"form": "in place of Sc, 3.5 Å from the plane", "such_places_per_nm2": 1.22, "r²SCAN": {"site_without_the_guest": {"neighbours": "12 Al at a mean 2.89 Å", "Voronoi_volume_A3": 17.1}, "guest_to_neighbours_A": {"Al": [2.79, 2.8, 2.82, 2.82, 2.85, 2.85, 2.86, 2.86, 2.9, 2.9, 2.94, 2.94]}, "guest_Voronoi_volume_A3": 16.5, "largest_move_of_the_host_A": 0.05, "guest_Bader_charge_e": -0.66, "segregation_energy_eV": -0.38}}, {"form": "in place of Sc, 2.8 Å from the plane", "such_places_per_nm2": 1.22, "r²SCAN": {"site_without_the_guest": {"neighbours": "11 Al at a mean 2.86 Å and 6 Sc at a mean 4.03 Å", "Voronoi_volume_A3": 17.3}, "guest_to_neighbours_A": {"Al": [2.77, 2.77, 2.77, 2.78, 2.78, 2.83, 2.83, 2.87, 2.87, 2.89, 2.9], "Sc": [3.63, 3.96, 3.99, 3.99, 4.33, 4.33]}, "guest_Voronoi_volume_A3": 16.6, "largest_move_of_the_host_A": 0.08, "guest_Bader_charge_e": -0.79, "segregation_energy_eV": -0.32}}, {"form": "in place of Sc, 2.8 Å from the plane", "such_places_per_nm2": 1.22, "r²SCAN": {"site_without_the_guest": {"neighbours": "12 Al at a mean 2.88 Å", "Voronoi_volume_A3": 16.8}, "guest_to_neighbours_A": {"Al": [2.77, 2.77, 2.79, 2.8, 2.8, 2.84, 2.84, 2.85, 2.85, 2.87, 2.87, 3.15]}, "guest_Voronoi_volume_A3": 16.3, "largest_move_of_the_host_A": 0.06, "guest_Bader_charge_e": -0.84, "segregation_energy_eV": -0.27}}, {"form": "in place of Sc, 0.9 Å from the plane", "such_places_per_nm2": 2.44, "r²SCAN": {"site_without_the_guest": {"neighbours": "11 Al at a mean 3.00 Å and 1 Sc at a mean 3.05 Å", "Voronoi_volume_A3": 19.2}, "guest_to_neighbours_A": {"Al": [2.76, 2.79, 2.8, 2.82, 2.83, 2.83, 2.89, 2.89, 3.09, 3.15], "Sc": [3.05]}, "guest_Voronoi_volume_A3": 18.3, "largest_move_of_the_host_A": 0.1, "guest_Bader_charge_e": -0.52, "segregation_energy_eV": -0.19}}, {"form": "in place of Sc, on the plane (the roomiest site)", "such_places_per_nm2": 1.22, "r²SCAN": {"site_without_the_guest": {"neighbours": "11 Al at a mean 3.10 Å and 3 Sc at a mean 3.22 Å", "Voronoi_volume_A3": 19.8}, "guest_to_neighbours_A": {"Al": [2.78, 2.79, 2.79, 2.79, 2.82, 2.82, 3.0, 3.25, 3.25], "Sc": [3.05, 3.05, 3.73]}, "guest_Voronoi_volume_A3": 18.9, "largest_move_of_the_host_A": 0.08, "guest_Bader_charge_e": -0.47, "segregation_energy_eV": -0.07}}], "lowest_form": {"segregation_energy_eV": {"r²SCAN": -0.69, "PBEsol": -0.66, "RPBE": -0.65}, "agreement": "The methods agree on the sign. In r²SCAN, PBEsol and RPBE the boundary binds the guest. They span 0.04 eV, or 6% of the largest."}, "cohesion": {"method": "The cell is parted at the weakest cut that was found for the clean boundary (others may be as weak) by 13 Å of vacuum, with a dipole correction, and relaxed. The change in the work of separation is the guest's energy on the faces less that in its lowest form at the boundary (Rice and Wang's measure), so a positive one strengthens it and a negative one embrittles it. This is ideal brittle parting, with no plasticity, and it matters only as far as the guest gathers there. r²SCAN relaxed 5 of the potential's forms on the faces.", "lab_check": "Too few measurements could be compared to pass or fail our changes to cohesion in conducting compounds. r²SCAN had the right sign for 0 of 2 guests that mechanical tests find to strengthen NiAl's boundaries, or for 2 of 2 with the guest left where the cut finds it. No other compound was checked.", "doubts": ["Some of these results are doubtful; see the notes after them."], "with_the_guest_in_its_lowest_form_on_or_just_under_either_face": {"form": "in place of Sc, 1.9 Å beneath the outermost plane of a face that ends in Al", "r²SCAN": {"site_without_the_guest": {"neighbours": "9 Al at a mean 2.86 Å and 1 Sc at a mean 3.01 Å", "Voronoi_volume_A3": 20.5}, "guest_to_neighbours_A": {"Al": [2.69, 2.69, 2.73, 2.74, 2.75, 2.75, 2.82, 2.82, 2.89], "Sc": [2.94]}, "guest_Voronoi_volume_A3": 17.4, "largest_move_of_the_host_A": 0.43, "guest_Bader_charge_e": -1.02, "change_in_work_function_eV": -0.04, "segregation_energy_eV": -0.71}, "change_in_work_of_separation_eV_per_guest": {"r²SCAN": -0.02, "PBEsol": -0.03, "RPBE": -0.03}, "at_this_coverage": {"r²SCAN": {"J_m2": 0.0, "percent_of_the_clean_work": -0.1}}, "agreement": "In r²SCAN, PBEsol and RPBE the value is within 0.05 eV of zero."}, "with_the_guest_left_where_that_cut_finds_it": {"form": "in place of Sc, 0.8 Å beneath the outermost plane of a face that ends in Al and Sc, though open to the vacuum", "r²SCAN": {"site_without_the_guest": {"neighbours": "7 Al at a mean 2.87 Å"}, "guest_off_that_site_A": 0.39, "guest_to_neighbours_A": {"Al": [2.62, 2.62, 2.7, 2.72, 2.72, 2.76, 2.76]}, "largest_move_of_the_host_A": 0.15, "guest_Bader_charge_e": -1.51, "change_in_work_function_eV": 0.11, "segregation_energy_eV": 0.42}, "change_in_work_of_separation_eV_per_guest": {"r²SCAN": 1.11, "PBEsol": 1.07, "RPBE": 0.99}, "at_this_coverage": {"r²SCAN": {"J_m2": 0.11, "percent_of_the_clean_work": 4.5}}, "agreement": "The methods agree on the sign. In r²SCAN, PBEsol and RPBE it raises the work of this parting, which isn't the easiest. They span 0.12 eV, or 11% of the largest."}, "notes_on_the_results": {"doubts": ["In r²SCAN, on the faces, the cell without the guest is magnetic, which may be an artefact."]}}, "structure": {"about": "The lowest form at the boundary, relaxed in r²SCAN, in Å, from the guest outwards. The boundary is normal to z.", "cell": [[11.559, 7.078, 0.0], [-11.559, 7.078, 0.0], [0.0, 0.0, 25.61]], "atoms": "Ta 0.00 0.00 0.00; Al -1.43 -0.02 -2.32; Al 1.45 -0.01 -2.32; Al 1.36 0.16 2.37; Al -1.46 0.24 2.30; Al -0.01 -2.36 -1.41; Al -1.44 2.37 -0.27; Al 1.36 2.41 -0.38; Al 1.31 -2.27 1.09; Al 2.86 0.09 0.13; Al -2.86 -0.02 0.07; Al -1.43 -2.30 1.10; Sc 0.00 2.36 -3.04; Sc -0.06 2.64 2.86; Sc 2.89 -2.35 -1.40; Sc -2.88 -2.38 -1.47; Sc 2.91 2.61 2.15; Al -1.48 -2.10 3.84; Al 1.50 -2.17 3.81; Al -0.01 0.28 4.72; Al -2.89 2.34 -3.05; Al 1.45 -2.36 -3.94; Al 0.01 0.00 -4.81; Al 2.89 2.36 -3.05; Al -1.43 -2.37 -3.94; Al 1.38 -4.62 -0.41; Al -4.26 0.24 2.33; Al -1.46 -4.65 -0.27; Al -2.88 2.73 2.83; Al -0.01 4.69 -1.40; Al 4.31 0.00 -2.33; Al -4.33 -0.03 -2.34; Al -4.30 2.41 -0.31; Al 4.36 0.14 2.40; Al -4.29 -2.33 1.11; Al 4.38 2.44 -0.42; Al -1.46 4.73 1.11; Al 1.33 4.78 1.11; Al 4.44 -2.28 1.10; Sc -0.07 -4.44 2.83; Sc 2.87 0.24 4.74; Sc -2.87 0.29 4.74; Sc -2.88 -0.01 -4.80; Sc -0.01 -4.71 -3.02; Sc 2.88 0.01 -4.82; Sc -2.88 4.68 -1.46; Sc 2.88 4.71 -1.39; Sc 2.88 -4.47 2.12; Sc 5.76 0.03 0.04; Sc -5.77 0.02 0.04; Al -2.89 -4.36 2.86; Al 4.28 -2.18 3.82; Al -4.30 -2.09 3.85; Al 1.46 2.63 5.41; Al -1.44 2.37 -5.58; Al 1.44 2.38 -5.58; Al -1.44 2.65 5.46; Al -1.44 4.70 -3.94; Al 4.33 -2.36 -3.94; Al 1.45 4.72 -3.93; Al 2.89 -4.71 -3.06; Al -4.34 -2.37 -3.94; Al -2.89 -4.74 -3.05; Al -5.77 -2.38 -1.42; Al 1.51 4.90 3.82; Al 5.79 -2.37 -1.42; Al -1.48 4.98 3.86; Sc 0.00 -2.11 6.35; Sc 0.01 -2.36 -6.45; Sc -5.72 2.63 2.85; Sc -5.77 2.36 -3.04; Sc 5.78 2.36 -3.04; Sc 5.85 2.63 2.85; Sc 0.01 -7.06 0.04; Al 1.47 -4.44 5.39; Al -1.45 -4.43 5.45; Al -2.89 -2.11 6.34; Al 2.89 -2.13 6.34; Al 1.45 0.23 7.21; Al -1.45 0.24 7.21; Al 4.31 2.63 5.40; Al 1.44 -4.70 -5.58; Al -1.44 -4.71 -5.58; Al -4.33 2.36 -5.58; Al 2.89 -2.34 -6.45; Al -2.89 -2.36 -6.45; Al -4.33 2.64 5.46; Al 4.33 2.37 -5.58; Al -5.76 0.27 4.73; Al -1.45 -0.04 -7.33; Al 5.78 0.27 4.73; Al 5.77 0.01 -4.82; Al -5.79 0.01 -4.82; Al 1.47 -0.02 -7.40; Al -7.10 -2.28 1.10; Al -7.18 0.15 2.40; Al 7.22 -0.04 -2.33; Al -7.17 2.45 -0.43; Al -7.24 -0.01 -2.32; Al 7.25 2.41 -0.32; Al 7.28 0.23 2.34; Al 7.24 -2.33 1.10; Sc 0.00 4.72 -6.45; Sc 0.01 4.97 6.35; Al -0.01 -6.79 4.73; Al 0.01 2.60 7.98; Al -0.01 2.33 -8.06; Al 4.33 0.23 7.21; Al -4.33 0.24 7.21; Al 7.26 -2.10 3.85; Al -2.89 4.72 -6.45; Al -7.27 -2.18 3.82; Al 2.89 4.74 -6.45; Al -4.33 -0.04 -7.33; Al 2.89 4.95 6.34; Al 0.01 -7.07 -4.82; Al 4.31 -0.02 -7.39; Al 7.22 -2.38 -3.94; Al -2.89 4.96 6.35; Al -7.23 -2.36 -3.93; Al 8.67 -0.01 0.08; Al -8.67 0.10 0.13; Sc 5.78 -2.12 6.35; Sc -2.89 2.32 -8.03; Sc -5.79 -2.12 6.35; Sc 2.89 2.38 -8.03; Sc 2.89 2.59 7.97; Sc -2.89 2.61 7.99; Sc 5.77 -2.36 -6.45; Sc -5.79 -2.36 -6.45; Al 0.01 -4.48 7.98; Al -1.44 -2.10 8.85; Al 1.45 -2.12 8.86; Al -0.01 -4.75 -8.06; Al -1.49 -2.37 -8.95; Al 1.50 -2.29 -8.98; Al -7.24 2.63 5.40; Al 7.22 2.36 -5.58; Al -7.23 2.37 -5.58; Al 7.22 2.65 5.46; Sc 2.89 -4.48 7.96; Sc -2.89 -4.46 7.99; Sc 2.89 -4.70 -8.03; Sc -0.01 0.24 9.75; Sc -2.89 -4.76 -8.03; Sc -8.66 0.24 4.77; Sc 8.67 0.28 4.77; Sc 8.67 -0.01 -4.81; Sc -8.67 0.01 -4.83; Sc -0.07 -0.03 -9.95; Al -4.34 -2.10 8.85; Al 4.33 -2.12 8.86; Al 2.89 0.23 9.74; Al -2.89 0.25 9.74; Al 5.77 2.59 7.98; Al -5.77 2.33 -8.06; Al -5.79 2.59 7.98; Al 5.79 2.33 -8.06; Al -4.30 -2.37 -8.95; Al 4.28 -2.29 -8.98; Al -7.22 0.23 7.21; Al 7.22 0.24 7.22; Al -1.49 4.71 -8.95; Al -1.44 4.97 8.85; Al 1.45 4.96 8.86; Al 1.50 4.79 -8.98; Al 7.22 -0.04 -7.33; Al 10.05 0.23 2.34; Al -7.25 -0.02 -7.39; Al -2.89 -0.12 -9.94; Al -10.10 -0.01 -2.33; Al 10.12 -0.04 -2.34; Al -10.15 0.14 2.40; Al 1.40 2.46 -10.39; Al -1.50 2.38 -10.46; Al -1.44 2.63 10.46; Al 1.46 2.60 10.47; Sc 2.89 0.01 -10.68; Sc -5.78 0.24 9.76; Sc 5.78 0.24 9.75; Al 1.40 -4.62 -10.39; Al -1.44 -4.45 10.46; Sc -5.71 -0.03 -9.95; Al 1.46 -4.47 10.47; Sc 5.85 -0.03 -9.95; Al 4.37 2.46 -10.39; Al -4.28 2.38 -10.46; Al -1.50 -4.70 -10.46; Al -0.01 -2.11 11.38; Al 7.22 -2.11 8.85; Al 4.32 2.60 10.47; Al -4.34 2.63 10.47; Al -7.23 -2.12 8.86; Al 7.26 -2.37 -8.95; Al -7.28 -2.29 -8.98; Sc -2.89 -2.10 11.33; Sc 0.00 -6.84 9.76; Sc 2.89 -2.14 11.40; Al 1.33 -2.19 -11.70; Al -1.46 -2.14 -11.70; Al -0.01 4.97 11.38; Al -10.11 0.23 7.21; Al 10.11 0.24 7.22; Al 1.39 0.15 12.37; Al 10.11 -0.04 -7.33; Al -10.09 -0.02 -7.40; Al -1.47 0.18 12.48; Al -4.32 -2.14 -11.70; Sc -2.89 4.97 11.33; Al 4.45 -2.19 -11.70; Al 1.33 4.89 -11.70; Sc 2.89 4.94 11.40; Al -1.46 4.94 -11.70; Al -7.19 2.46 -10.39; Al -5.77 -2.11 11.38; Al 5.79 -2.11 11.38; Al 7.28 2.38 -10.46; Al 7.22 2.63 10.47; Al -7.24 2.60 10.47; Sc 0.01 2.57 -12.77; Al -8.67 0.23 9.74; Al 8.67 0.26 9.74; Al 4.38 0.15 12.37; Al 8.67 -0.12 -9.94; Al -4.31 0.18 12.48; Al 2.89 2.50 -12.67; Al -2.89 2.60 -12.72; Sc 0.01 -4.51 -12.77; Sc -8.67 0.01 -10.68; Al 2.89 -4.58 -12.67; Al -2.89 -4.48 -12.72; Al -7.11 -2.19 -11.70; Al 7.24 -2.14 -11.70; Sc 5.77 2.57 -12.77; Sc -5.79 2.57 -12.77; Al -7.18 0.15 12.37; Al 7.25 0.18 12.48; Sc 11.49 -0.03 -9.95; Al -10.16 0.15 12.37; Al 10.09 0.18 12.48"}, "run_times": ["relaxations with the learned potential PET-MAD, which propose the guest's sites, 3 runs (108 to 240 atoms): 64 to 330 s each on 16 vCPUs (AMD EPYC, Intel Xeon).", "r²SCAN relaxation, 10 runs (108 to 240 atoms): 29 to 264 s each on 8 vCPUs (AMD EPYC, AMD EPYC 9755).", "r²SCAN single point, with a search for lower electronic states, in the DFT code, 2 runs (108 atoms): 216 to 284 s each on 8 vCPUs (AMD EPYC).", "PBEsol stresses of the perfect crystal, for its lattice, in the DFT code (4 atoms): 5 s on 16 vCPUs (AMD EPYC).", "PBEsol single point, with a search for lower electronic states, in the DFT code, 2 runs (108 atoms): 69 to 84 s each on 8 vCPUs (AMD EPYC).", "RPBE stresses of the perfect crystal, for its lattice, in the DFT code (4 atoms): 5 s on 16 vCPUs (AMD EPYC).", "RPBE single point, with a search for lower electronic states, in the DFT code, 2 runs (108 atoms): 97 to 128 s each on 8 vCPUs (AMD EPYC).", "r²SCAN single point, with a search for lower electronic states, in the DFT code, 9 runs (240 atoms): 42 to 99 s each on one H100.", "PBEsol single point, with a search for lower electronic states, in the DFT code, 5 runs (240 atoms): 25 to 39 s each on one H100.", "RPBE single point, with a search for lower electronic states, in the DFT code, 4 runs (240 atoms): 24 to 40 s each on one H100.", "r²SCAN relaxation, in which at least one calculation stopped for want of memory, 7 runs: 489 to 1,129 s each on 8 vCPUs (AMD EPYC, AMD EPYC 9755, AMD EPYC 9845).", "r²SCAN relaxation (240 atoms): 22 s on one H200.", "r²SCAN relaxation, 6 runs (240 atoms): 22 to 34 s each on one H100.", "r²SCAN single point, with a search for lower electronic states, in the DFT code (240 atoms): 100 s on one H200.", "RPBE single point, with a search for lower electronic states, in the DFT code (240 atoms): 36 s on one H200."]}